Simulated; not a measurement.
{"formula": "EuMo6S8", "space_group": "R-3", "property": "electric field gradients and quadrupole couplings", "method": {"name": "r²SCAN", "program": "dft", "known_error": "In our tests on 74 crystals, none a known magnet or with a U, 83 quadrupole couplings lay typically 10% from the measured ones, but small ones can be far off, and in four salts with nearly degenerate d orbitals Fe's Mössbauer splittings were mostly 1.6 to 3 times too large."}, "notes": ["The gradients are for atoms at rest. Vzz is the tensor's principal value of largest size. A coupling is the size of eQVzz/h, for the isotope's tabulated quadrupole moment Q (Stone, IAEA, INDC(NDS)-0833, 2021). A site's number counts its element's sites in the structure's order.", "Spin–orbit coupling is left out, which can move the gradients at and beside Eu. In our tests it moved some heavy elements' by next to nothing, and Bi's in Bi₂Se₃ by over half.", "We haven't compared a gradient at Eu with measurement, so the known error doesn't cover it.", "The remaining notes are on the crystal's structure and ground state.", "r²SCAN puts Eu's filled 4f levels too high, which narrows the gap of a compound of divalent Eu or closes it, and its volume can be 5% too small.", "r²SCAN can choose the wrong magnetic order in a metal."], "caution": "Some of these results are doubtful; see the notes after them.", "structure": {"cell": {"a": 9.221, "c": 11.525}, "sites": [["Eu", "3a", 0, 0, 0], ["Mo", "18f", 0.0152, 0.1729, 0.404], ["S", "6c", 0, 0, 0.2439], ["S", "18f", 0.0057, 0.3764, 0.2507]], "relaxed_in": "r²SCAN", "starting_structure": "a calculated one from the Materials Project"}, "values": {"sites": {"Eu": {"Vzz_1e21_V_per_m2": -15.1, "asymmetry": 0.02, "isotope": "151Eu", "quadrupole_coupling_size_MHz": 329, "highest_NQR_line_MHz": 98.7}, "Mo": {"Vzz_1e21_V_per_m2": 3.24, "asymmetry": 0.83, "isotope": "95Mo", "quadrupole_coupling_size_MHz": 1.72, "highest_NQR_line_MHz": 0.468}, "S1": {"Vzz_1e21_V_per_m2": 0.87, "asymmetry": 0.26, "Vzz_axis": "at 84° to its shortest bond (to Mo)", "isotope": "33S", "quadrupole_coupling_size_MHz": 1.45, "highest_NQR_line_MHz": 0.735}, "S2": {"Vzz_1e21_V_per_m2": -3.54, "asymmetry": 0.71, "isotope": "33S", "quadrupole_coupling_size_MHz": 5.94, "highest_NQR_line_MHz": 3.21}}}, "ground_state": {"method": "r²SCAN", "program": "dft", "energy_above_hull_meV_per_atom": 0, "magnetic_order": "ferromagnetic", "kind_of_order_is_decided_in_this_method": false}, "notes_on_the_results": {"notes": ["By Löwdin's projections, S1's p orbital along the axis of Vzz holds 1.49 electrons, and the two across it 1.50 each on average; S2's p orbital along the axis of Vzz holds 1.57 electrons, and the two across it 1.49 each on average. These counts move charge from anions to cations, so they compare only between sites with like neighbours, and to about 0.03 electron. In our tests an imbalance of under 0.2 electron followed the gradient poorly.", "At Eu and Mo, a coarser mesh of k-points may change the gradient by up to a quarter, or by 0.04 × 10²¹ V/m² where it is small.", "The gradients are those of the magnetic state, whose order, uneven filling of the orbitals or slight distortion can give a site a gradient or an asymmetry that the structure's symmetry forbids. Where it makes a site's atoms differ, the largest is given. Vzz runs from −3.54 to −3.09 at S2 and from −3.12 to +3.24 at Mo. An NQR line leaves out the hyperfine field of that order, which would split it.", "Where the asymmetry is near 1, Vzz's sign and axis say little.", "The remaining notes are on the crystal's structure and ground state.", "The magnetic order is undecided, since the lowest states are too close to rank with confidence.", "A distortion to a lower symmetry strains the crystal by up to 0.7% and shifts atoms by up to 0.02 Å, which is averaged out in the structure that is given.", "The ground state's Fermi level lies about 0.5 eV below a gap of about 1.1 eV, with 2 holes between them for every 15 atoms."]}, "run_times": {"this_property": ["r²SCAN single point with electric field gradients, 2 runs (15 atoms, spin-polarised): 96 s (320 k-points) and 3.4 min (686 k-points) on 16 vCPUs (AMD EPYC).", "r²SCAN single point (15 atoms, 320 k-points, spin-polarised): 1.8 min on 16 vCPUs (AMD EPYC).", "Together these used 1.8 vCPU-hours."]}}